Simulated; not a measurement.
{"formula": "Sr2MnPt3As4", "space_group": "P-4m2", "property": "magnetic ground state among collinear orders", "method": {"name": "r²SCAN", "program": "dft", "known_error": "On metals of V to Ni other than oxides and halides in our tests, it told rightly whether a magnet has a net moment or is an antiferromagnet in 82 of 96, made strong magnets' net moments 14% too large on average, and gave moments to 13 of 22 that have no magnetic order. Its competing phases and elements may have used any of our builds. Put on one zero, their energies agreed within 0.13 meV per atom in nine of ten, but about one magnetic run in fifty ended in another state."}, "notes": ["The moments are spins alone, and a site's is that within a sphere whose radius is about 0.4 of its atom's shortest bond.", "A label such as Pt1 counts that element's sites, in the structure's order.", "The values with spin–orbit coupling rest on a further run, with no atom moved and the spins started along c. All the others leave it out.", "Moments that are too large can reverse the polarisation's sign, as they do in iron.", "In our tests r²SCAN made most magnetic metals' net moments too large, a few by over half. A weak moment can be several times too large, and even a large one may not be real."], "caution": "Some of these results are doubtful; see the notes after them.", "structure": {"cell": {"a": 4.427, "c": 10.276}, "sites": [["Sr", "2g", 0, 0.5, 0.2565], ["Mn", "1a", 0, 0, 0], ["Pt", "1b", 0.5, 0.5, 0], ["Pt", "2g", 0, 0.5, 0.6165], ["As", "1c", 0.5, 0.5, 0.5], ["As", "1d", 0, 0, 0.5], ["As", "2g", 0, 0.5, 0.8641]], "relaxed_in": "r²SCAN", "starting_structure": "a calculated one from the Alexandria database"}, "values": {"magnetic_order": "ferromagnetic", "kind_of_order_is_decided_in_this_method": false, "net_moment_μB_per_formula_unit": 4.23, "magnetisation_T": 0.24, "site_moments_μB": {"Mn": 4.03, "Pt1": 0.04, "As3": -0.05}, "spin_polarisation_at_fermi_level_percent": -8, "with_spin_orbit": {"sizes_of_spin_moments_μB": {"Mn": 4.04}, "net_spin_moment_μB_per_formula_unit": 4.29}, "without_it_on_the_same_k_points": {"sizes_of_spin_moments_μB": {"Mn": 4.04}, "net_spin_moment_μB_per_formula_unit": 4.29}, "list_of_orders": [{"order": "parallel spins", "energy_meV_per_magnetic_atom": 0}, {"order": "spins opposed in none of the Mn–Mn pairs at 4.43 Å and all at 10.28 Å", "energy_meV_per_magnetic_atom": 3.6}, {"order": "spins opposed in half of the Mn–Mn pairs at 4.43 Å and none at 10.28 Å", "energy_meV_per_magnetic_atom": 4.0}, {"order": "spins opposed in half of the Mn–Mn pairs at 4.43 Å and all at 10.28 Å", "energy_meV_per_magnetic_atom": 9.3}, {"order": "spins opposed in all of the Mn–Mn pairs at 4.43 Å and none at 10.28 Å", "energy_meV_per_magnetic_atom": 13.4}]}, "ground_state": {"method": "r²SCAN", "program": "dft", "energy_above_hull_meV_per_atom": 82}, "notes_on_the_results": {"notes": ["By their coarse meshes of k-points, the list's energies can be several meV off.", "The polarisation is averaged over about 0.1 eV, and is negative since it favours the minority spin.", "The magnetic order is undecided, since the lowest states are too close to rank with confidence. One of them has opposed spins and no net moment, and the values are for another.", "This is the lowest state found from seven collinear starts. The list's distances and energies, per Mn, are from rougher runs with fewer k-points, on the structure relaxed from parallel spins. With the full k-points, and relaxed only where that promised a gain, the best other state lies within 0.1 meV per Mn of it. The list leaves out further states, from +20 up."]}}